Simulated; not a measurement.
{"formula": "Tl2PbV3F12", "space_group": "C2/m", "property": "electric field gradients and quadrupole couplings", "method": {"name": "r²SCAN+U (U = 1 eV on V)", "program": "dft", "known_error": "In our tests on 74 crystals, none a known magnet or with a U, 83 quadrupole couplings lay typically 10% from the measured ones, but small ones can be far off, and in four salts with nearly degenerate d orbitals Fe's Mössbauer splittings were mostly 1.6 to 3 times too large."}, "notes": ["The gradients are for atoms at rest. Vzz is the tensor's principal value of largest size. A coupling is the size of eQVzz/h, for the isotope's tabulated quadrupole moment Q (Stone, IAEA, INDC(NDS)-0833, 2021). A site's number counts its element's sites in the structure's order.", "Spin–orbit coupling is left out, which can move the gradients at and beside Tl and Pb. In our tests it moved some heavy elements' by next to nothing, and Bi's in Bi₂Se₃ by over half.", "We haven't compared a gradient at Tl and Pb with measurement, so the known error doesn't cover it.", "The gradients are those of the magnetic state, whose order, uneven filling of the orbitals or slight distortion can give a site a gradient or an asymmetry that the structure's symmetry forbids. Where it makes a site's atoms differ, the largest is given. An NQR line leaves out the hyperfine field of that order, which would split it.", "The remaining notes are on the crystal's structure and ground state.", "r²SCAN+U can choose the wrong magnetic order, or give one to a crystal that really has none.", "With a U, an order of the d orbitals can distort a crystal far more than it really does."], "caution": "Some of these results are doubtful; see the notes after them.", "structure": {"cell": {"a": 12.85, "b": 7.484, "c": 7.036, "beta": 122.89}, "sites": [["Tl", "4i", 0.3562, 0, 0.1294], ["Pb", "2a", 0, 0, 0], ["V", "2c", 0, 0, 0.5], ["V", "4f", 0.25, 0.25, 0.5], ["F", "4i", 0.1328, 0, 0.8052], ["F", "4i", 0.3065, 0, 0.5591], ["F", "8j", 0.0754, 0.1808, 0.4097], ["F", "8j", 0.1828, 0.213, 0.1727]], "relaxed_in": "r²SCAN+U (U = 1 eV on V)", "starting_structure": "a calculated one from the Alexandria database"}, "values": {"sites": {"Tl": {"Vzz_1e21_V_per_m2": -9.86, "asymmetry": 0.2}, "Pb": {"Vzz_1e21_V_per_m2": -15.2, "asymmetry": 0.97}, "V1": {"Vzz_1e21_V_per_m2": -7.63, "asymmetry": 0.7, "Vzz_axis": "at 80° to its shortest bond (to F)", "isotope": "51V", "quadrupole_coupling_size_MHz": 9.6, "highest_NQR_line_MHz": 1.95}, "V2": {"Vzz_1e21_V_per_m2": -3.13, "asymmetry": 0.16, "Vzz_axis": "at 87° to its shortest bond (to F)", "isotope": "51V", "quadrupole_coupling_size_MHz": 3.93, "highest_NQR_line_MHz": 0.841}, "F1": {"Vzz_1e21_V_per_m2": 5.42, "asymmetry": 0.07}, "F2": {"Vzz_1e21_V_per_m2": 6.71, "asymmetry": 0.31}, "F3": {"Vzz_1e21_V_per_m2": 6.75, "asymmetry": 0.32}, "F4": {"Vzz_1e21_V_per_m2": 3.68, "asymmetry": 0.48}}}, "ground_state": {"method": "r²SCAN+U", "program": "dft", "energy_above_hull_meV_per_atom": 7, "magnetic_order": "ferrimagnetic", "kind_of_order_is_decided_in_this_method": false}, "notes_on_the_results": {"notes": ["By Löwdin's projections, V1's d orbitals hold 3.10 electrons, and dxy + dx²−y² − (dxz + dyz)/2 − dz² is −0.55, with z along the axis of Vzz; V2's d orbitals hold 3.27 electrons, and dxy + dx²−y² − (dxz + dyz)/2 − dz² is −0.29, with z along the axis of Vzz. These counts move charge from anions to cations, so they compare only between sites with like neighbours, and to about 0.03 electron. A positive imbalance makes Vzz more positive, but uneven p orbitals, which aren't counted, often outweigh it.", "At Tl, Pb, F1, F2, F3 and F4, a coarser mesh of k-points may change the gradient by up to a quarter, or by 0.04 × 10²¹ V/m² where it is small.", "Where the asymmetry is near 1, Vzz's sign and axis say little.", "The remaining notes are on the crystal's structure and ground state.", "The crystal's relaxation moved far from the starting structure.", "The crystal's relaxation began in space group R-3m with 18 atoms in the primitive cell, and didn't keep that symmetry.", "The magnetic order is undecided, since the lowest states are too close to rank with confidence.", "Against the structure on which the magnetic orders were first compared, the lowest one's relaxation strains the crystal by up to 5.3% and shifts atoms by up to 0.64 Å.", "The electrons with a U may settle in several states, and this is the lowest that a search found in this cell.", "The ground state's Fermi level lies about 0.3 eV above a gap of about 0.5 eV, with 1 electron between them for every 18 atoms, and about 0.4 eV below a gap of about 1.0 eV, with 2 holes between them for every 18 atoms.", "The crystal comes out as a metal with its U, which suits insulators: a U favours moments, and an order of charges or orbitals that would open a gap can be missed."]}, "run_times": {"this_property": ["r²SCAN+U single point with electric field gradients, 2 runs (18 atoms, spin-polarised): 2.1 min (336 k-points) and 2.4 min (9×9×9 k-mesh) on 16 vCPUs (Intel Xeon).", "r²SCAN+U single point (18 atoms, 400 k-points, spin-polarised): 2.2 min on 16 vCPUs (Intel Xeon).", "Together these used 1.8 vCPU-hours."]}}